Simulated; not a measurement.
{"formula": "Pd7Cu4Ag", "space_group": "C2/m", "property": "orbital make-up of the electronic states", "method": {"name": "r²SCAN, with Löwdin's projections of the states", "program": "our DFT code", "known_error": "In our tests on 61 crystals, our DFT code and VASP agreed within 0.05 eV on a centre and 1 point on a share nine times in ten, but another choice of orbitals often changes a share by 10 to 60% of itself, and typically moves a centre by 0.1 eV, or by 0.3 for an early metal's d and 0.7 for a metal's p."}, "notes": ["Our DFT code projects the states on free atoms' orbitals, made orthogonal by Löwdin's method, and our own script averages over energy, so counts and shares are approximate.", "A shell's centre is the mean energy of the middle 80% of its filled states, over all its element's atoms, and its marks are the means around their 10% and 90% points. Its count includes its share of the bonds, so a formally empty shell has one too.", "Energies are from the Fermi level, and states are counted down to −12 eV. A shell may have gaps between its marks, so its centre is a mean and needn't be a level. Weight in a distant band can pull a mark far out, and the centre too.", "Densities of states are of both spins, and are converged to about 5%, except beside narrow peaks and in dips. Those at the Fermi level are averaged over about 0.1 eV, so beside a steep edge they take in its tail.", "The rest of the states lies in shells that aren't named, such as most elements' outer s, or in no orbital, as between the atoms. Most metals' empty p shells aren't projected on, so their neighbours' counts and shares take in part of that weight."], "structure": {"cell": {"a": 8.58, "b": 3.784, "c": 10.919, "beta": 107.82}, "sites": [["Pd", "2a", 0, 0, 0], ["Pd", "4i", 0.0043, 0, 0.7538], ["Pd", "4i", 0.3304, 0, 0.8385], ["Pd", "4i", 0.3326, 0, 0.5874], ["Cu", "4i", 0.3291, 0, 0.3265], ["Cu", "4i", 0.332, 0, 0.0818], ["Ag", "2c", 0, 0, 0.5]], "relaxed_in": "r²SCAN", "starting_structure": "a calculated one from the Alexandria database"}, "values": {"filled_shells": {"Pd 4d": {"electrons_per_atom": 9.4, "centre_eV": -2.47, "lower_mark_eV": -4.6, "upper_mark_eV": -0.5}, "Cu 3d": {"electrons_per_atom": 9.8, "centre_eV": -2.02, "lower_mark_eV": -3.6, "upper_mark_eV": -0.8}, "Ag 4d": {"electrons_per_atom": 9.8, "centre_eV": -4.45, "lower_mark_eV": -5.4, "upper_mark_eV": -1.9}}, "states_at_the_fermi_level_per_eV_per_atom": 0.71, "mean_states_per_eV_per_atom_in_ranges_from_the_fermi_level": {"−1.5 to 0 eV": 1.91, "−0.3 to 0 eV": 1.21, "0 to 0.3 eV": 0.45, "0 to 1.5 eV": 0.3}, "shares_at_the_fermi_level_percent": {"Pd 4d": 75, "Cu 3d": 11, "Ag 4d": 1, "the rest": 13}, "states_at_the_fermi_level_per_eV_per_atom_of_its_element": {"Pd 4d": 0.92, "Cu 3d": 0.23, "Ag 4d": 0.086}}, "ground_state": {"method": "r²SCAN", "program": "our DFT code", "energy_above_hull_meV_per_atom": 32, "magnetic_order": "none"}, "notes_on_the_results": {"notes": ["Within 1.5 eV of the Fermi level the density of states, per eV and atom and averaged over about 0.1 eV, is highest (2.49) at the lower end of that range. Within 1.5 eV of the Fermi level it is lowest (0.23) at +0.60 eV."]}, "run_times": {"this_property": ["Our DFT code, r²SCAN single point with density of states (12 atoms, 11×11×11 k-mesh, 19×19×19 k-mesh for the density of states): 5.2 min on 16 vCPUs (Intel Xeon)."]}}